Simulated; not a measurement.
{"formula": "KIO3", "space_group": "R3m", "property": "the electronic and static permittivities, Born charges and optical vibrations at Γ", "method": {"name": "the dielectric response, starting from the crystal as relaxed in r²SCAN+D3", "program": "our DFT code", "run_in": "r²SCAN+D3", "as_run": ["Our DFT code calculated the response to a field and the vibrations at Γ by perturbation theory in r²SCAN+D3, for the relaxed crystal."], "by_quantity": ["birefringence: r²SCAN+D3, of the electrons alone, at long wavelengths; in size", "refractive index: r²SCAN+D3, of the electrons alone, at long wavelengths"], "in_general": "Perturbation theory gives the electronic permittivity and, except in most magnets, the Born charges. Where it can't take the ground state's functional, another stands in. Harmonic vibrations give the ions' part. Against measurements, r²SCAN's electronic permittivity was typically 5% off (HSE06's 2%), at worst 31% high or 66% low, and the top frequency 3%. Across 120 crystals, r²SCAN's static permittivity was typically 4% off below 20, and 21% above. Our DFT code gives the electrons' response and force constants. A repeat uses VASP. Our own scripts take slopes where runs give only forces or Berry phases, impose symmetry and sum rules, find the modes, and apply Gonze and Lee's formulas.", "caveats": ["At room temperature the crystal is triclinic, so a measurement may be of that form and not of this one."]}, "notes": ["Our DFT code calculated the response to a field and the vibrations at Γ by perturbation theory in r²SCAN+D3, for the relaxed crystal."], "values": {"electronic_permittivity": 3.55, "static_permittivity": 9.3, "refractive_index": 1.885, "birefringence": 0.147, "lowest_optical_vibration_at_Γ_in_cm⁻¹": 91, "highest_vibration_at_Γ_without_the_longitudinal_shift_in_cm⁻¹": 741, "highest_vibration_at_Γ_with_the_longitudinal_shift_in_cm⁻¹": 807}, "structure": {"cell": {"a": 6.204, "c": 7.818}, "sites": [["K", "3a", 0, 0, 0], ["I", "3a", 0, 0, 0.5003], ["O", "9b", 0.1489, 0.8511, 0.3894]], "relaxed_in": "r²SCAN+D3", "starting_structure": "a calculated one from the Materials Project"}, "notes_on_the_results": {"notes": ["Electronic permittivity ε∞, with the ions held: 3.74 in the plane of a and b and 3.19 along c, with a mean of 3.55. Well below the gap and above the vibrations, the mean gives a refractive index of 1.885, and the birefringence is 0.147, with the lower index for a field along c.", "Born charges in e, as means over directions: K +1.22, I +3.94 (principal values +3.17, +4.33 and +4.33), O −1.72 (principal values −3.25, −0.97 and −0.95). For a shift and a field along c they are +1.19, +3.17 and −1.45.", "Static permittivity, with the ions free and the cell held: 9.95 in the plane of a and b and 7.89 along c, with a mean of 9.26. Of the 5.71 that the ions add to the mean, 3.00 comes from the vibration at 91 cm⁻¹ (kinetic energy 79% K and 12% O), 1.12 from that at 92 cm⁻¹ (82% K and 12% I) and 0.78 from that at 701 cm⁻¹ (87% O and 13% I). The polar vibrations' mean frequency, weighted by what each adds and taken over inverse squares, is 107 cm⁻¹.", "Optical vibrations at Γ, without the longitudinal shift, in cm⁻¹: 91* (×2), 92*, 111, 164* (×2), 288* (×2), 333*, 701* (×2), 741*. Those marked * are infrared-active. The lowest one's kinetic energy is 79% K and 12% O, and the highest one's 92% O. With the field that a long polar wave brings, the highest frequency in any direction is 807 cm⁻¹, and that vibration's kinetic energy is 87% O and 13% I."]}, "run_times": {"this_calculation": ["Our DFT code, r²SCAN+D3 DFPT Γ-point phonons, permittivity and Born charges with their ground state (5 atoms, 196 k-points, 784-point k-mesh for the field's response in a reduced basis): 2.4 min on 4 vCPUs (AMD EPYC)."]}}